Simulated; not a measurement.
{"series": "Cl on C's site in different crystals, at a charge of +1, as a scatterer of heat", "what_changes": "the host, in order of its own conductivity", "about": "These values are gathered from the members' own records, and the series may have further members that aren't given here. A pair of members is compared in the methods that have both. The methods disagree on it if two put it in opposite orders, each by more than any stated margin, and it's otherwise too close to tell if one is within that margin. Signs are counted likewise. A percentage is null where the mean size is within the margin. Agreement between methods doesn't show that they're right.", "quantities": [{"quantity": "the thermal resistivity that 1e20 defects per cm³ add at 300 K, in m K/kW", "methods_and_checks": ["Each value is from VASP's force constants in that method, our T-matrix for one defect, and phono3py's Boltzmann equation, with our own sum over the three lowest branches. HSE06 and PBEsol take part of their force constants from r²SCAN, so the three aren't independent. Scattering by free carriers is left out, and for dopants that give them the measured added resistivity is typically four times r²SCAN's. For other impurities r²SCAN's is typically off by a factor of 1.6, either way. Both missed our pass mark of 1.5. Defects nearly always lower the conductivity, so the tally of signs says little here."], "members": [{"member": "3C-SiC", "r²SCAN": 2.65, "HSE06": 2.55, "PBEsol": 2.78}, {"member": "diamond", "note": "It's rough in PBEsol, for a reason that its own record gives.", "r²SCAN": 1.79, "HSE06": 1.65, "PBEsol": 1.88}], "agreement": {"all methods": {"on_each_member's_sign": {"agree": 2, "disagree": 0}, "on_each_pair's_order": {"agree": 1, "disagree": 0}}, "HSE06 against r²SCAN": {"on_each_member's_sign": {"agree": 2, "disagree": 0}, "on_each_pair's_order": {"agree": 1, "disagree": 0}, "mean_difference": -0.12, "mean_absolute_difference_as_percent_of_the_mean_size": 5.4, "mean_absolute_difference_in_changes_between_members_as_percent_of_their_mean_size": 4.7}, "PBEsol against r²SCAN": {"on_each_member's_sign": {"agree": 2, "disagree": 0}, "on_each_pair's_order": {"agree": 1, "disagree": 0}, "mean_difference": 0.11, "mean_absolute_difference_as_percent_of_the_mean_size": 5.0, "mean_absolute_difference_in_changes_between_members_as_percent_of_their_mean_size": 4.7}}}, {"quantity": "the fall in the conductivity, as a mean over directions, at 300 K with 1e20 defects per cm³, in per cent", "methods_and_checks": ["Each value is from VASP's force constants in that method, our T-matrix for one defect, and phono3py's Boltzmann equation, with our own sum over the three lowest branches. HSE06 and PBEsol take part of their force constants from r²SCAN, so the three aren't independent. Scattering by free carriers is left out, and for dopants that give them the measured added resistivity is typically four times r²SCAN's. For other impurities r²SCAN's is typically off by a factor of 1.6, either way. Both missed our pass mark of 1.5. Defects nearly always lower the conductivity, so the tally of signs says little here."], "members": [{"member": "3C-SiC", "r²SCAN": 55.9, "HSE06": 56.9, "PBEsol": 56.3}, {"member": "diamond", "note": "It's rough in PBEsol, for a reason that its own record gives.", "r²SCAN": 80.2, "HSE06": 80.5, "PBEsol": 80.7}], "agreement": {"margin": 1.0, "all methods": {"on_each_member's_sign": {"agree": 2, "disagree": 0}, "on_each_pair's_order": {"agree": 1, "disagree": 0}}, "HSE06 against r²SCAN": {"on_each_member's_sign": {"agree": 2, "disagree": 0}, "on_each_pair's_order": {"agree": 1, "disagree": 0}, "mean_difference": 0.65, "mean_absolute_difference_as_percent_of_the_mean_size": 1.0, "mean_absolute_difference_in_changes_between_members_as_percent_of_their_mean_size": 2.9}, "PBEsol against r²SCAN": {"on_each_member's_sign": {"agree": 2, "disagree": 0}, "on_each_pair's_order": {"agree": 1, "disagree": 0}, "mean_difference": 0.45, "mean_absolute_difference_as_percent_of_the_mean_size": 0.7, "mean_absolute_difference_in_changes_between_members_as_percent_of_their_mean_size": 0.4}}}, {"quantity": "the guest's mean stiffness against being moved alone, as a change in per cent from that of the atom that it replaces", "methods_and_checks": ["Each value is from VASP's force constants in that method, our T-matrix for one defect, and phono3py's Boltzmann equation, with our own sum over the three lowest branches. HSE06 and PBEsol take part of their force constants from r²SCAN, so the three aren't independent. Scattering by free carriers is left out, and for dopants that give them the measured added resistivity is typically four times r²SCAN's. For other impurities r²SCAN's is typically off by a factor of 1.6, either way. Both missed our pass mark of 1.5."], "members": [{"member": "3C-SiC", "r²SCAN": -63.0, "HSE06": -63.0, "PBEsol": -63.0}, {"member": "diamond", "note": "It's rough in PBEsol, for a reason that its own record gives.", "r²SCAN": -25.0, "HSE06": -23.0, "PBEsol": -30.0}], "agreement": {"margin": 2.0, "all methods": {"on_each_member's_sign": {"agree": 2, "disagree": 0}, "on_each_pair's_order": {"agree": 1, "disagree": 0}}, "HSE06 against r²SCAN": {"on_each_member's_sign": {"agree": 2, "disagree": 0}, "on_each_pair's_order": {"agree": 1, "disagree": 0}, "mean_difference": 1.0, "mean_absolute_difference_as_percent_of_the_mean_size": 2.3, "mean_absolute_difference_in_changes_between_members_as_percent_of_their_mean_size": 5.3}, "PBEsol against r²SCAN": {"on_each_member's_sign": {"agree": 2, "disagree": 0}, "on_each_pair's_order": {"agree": 1, "disagree": 0}, "mean_difference": -2.5, "mean_absolute_difference_as_percent_of_the_mean_size": 5.7, "mean_absolute_difference_in_changes_between_members_as_percent_of_their_mean_size": 13.2}}}]}